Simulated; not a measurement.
{"formula": "HfTaRu2", "space_group": "P4/mmm", "property": "plasma frequency and Fermi velocity", "method": {"name": "r²SCAN", "program": "The DFT code and BoltzTraP2 26.3.1", "known_error": "In our tests on 28 metals, its plasma frequencies missed the measured ones by 13% in the median and were mostly too high, most of all in the magnets Fe and FeSn, at 1.7 and 2.6 times the measured."}, "notes": ["BoltzTraP2 interpolated the bands from 288 irreducible k-points. The sums over the Fermi surface are at 300 K, without spin–orbit coupling. The plasma frequency is Drude's, unscreened. All electrons are taken to have one mean free path λ, which isn't calculated. Correlations that make electrons heavier are left out.", "These are the figures of the magnetic order that is given, and can change much with that order."], "caution": "The crystal's structure or ground state is in some doubt; see the notes after the results.", "structure": {"cell": {"a": 3.171, "c": 6.469}, "sites": [["Hf", "1a", 0, 0, 0], ["Ta", "1b", 0, 0, 0.5], ["Ru", "2h", 0.5, 0.5, 0.2574]], "relaxed_in": "r²SCAN", "starting_structure": "a calculated one from the Alexandria database"}, "values": {"plasma_frequency_eV": 4.89, "rms_fermi_velocity_1e5_m_per_s": 4.73, "resistivity_times_mean_free_path_1e-16_ohm_m2": 10.8, "lowest_plasma_frequency_eV": 4.82, "highest_plasma_frequency_eV": 5.04, "resistivity_times_mean_free_path_along_best_axis_1e-16_ohm_m2": 10.0, "resistivity_times_mean_free_path_along_worst_axis_1e-16_ohm_m2": 11.2, "spin_polarisation_of_current_percent": 18}, "ground_state": {"method": "r²SCAN", "program": "dft", "energy_above_hull_meV_per_atom": 49, "magnetic_order": "ferromagnetic", "kind_of_order_is_decided_in_this_method": false}, "notes_on_the_results": {"notes": ["The plasma frequency is 4.82 eV in the ab plane and 5.04 along c, with a root mean square of 4.89.", "The resistivity times λ is 11.2 × 10⁻¹⁶ Ω m² in the ab plane and 10.0 along c, with a harmonic mean of 10.8.", "The mean plasma frequency is 3.76 eV for the majority spin and 3.14 eV for the minority spin, which add in squares. In these sums the two spins have 0.49 and 0.18 states per eV and atom, with root-mean-square velocities of 4.24 and 5.89 × 10⁵ m/s. With one relaxation time, the current's spin polarisation is 18%, in favour of the majority spin.", "The remaining notes are on the crystal's structure and ground state.", "The magnetic order is undecided, since the lowest states are too close to rank with confidence. DFT often gives a metal weak moments that the real one lacks, so this one's may not be real."]}, "run_times": {"this_property": ["r²SCAN single point with band energies, 3 runs (4 atoms, 3,150 k-points, spin-polarised): from 18 s (bands at 288 k-points) to 22 s (bands at 320 k-points) on 16 vCPUs (Intel Xeon), summing to 61 s.", "BoltzTraP2, band interpolation and Boltzmann transport, 2 runs (4 atoms, 12 bands): 15 s (126 irreducible k-points) and 16 s (288 irreducible k-points) on 4 vCPUs (AMD EPYC).", "Together these used 18 vCPU-minutes."]}}